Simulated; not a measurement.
{"step": "MoBr* → Mo* + Br*", "face": "β-Mo₂N(001)", "about": "Part of a network of reactions for the thermal atomic layer deposition of Mo2N on itself. The slab was cut from the crystal at rev-vdW-DF2's lattice (a = 4.244, c = 7.987 Å), and is 10.3 Å thick, with its lowest 67% of atoms held and Mo and N outermost. In rev-vdW-DF2 it had the lowest surface energy of 12 endings with the film's own formula, of 8 low-index faces that aren't polar, each in its smallest cell. In rev-vdW-DF2's tests of this slab with Cl, CO and an adatom, a finer k-mesh than the energies' moved an energy of adsorption by up to 0.03 eV (1.3%), a wider cell (where the site was the same) by 0.01 eV (0.4%), and more held layers by 0.01 eV (0.6%), where the percentages are of those energies' mean size. In rev-vdW-DF2 3.5% of the bulk crystal's phonon modes are imaginary, down to 125i cm⁻¹, so it may distort, though this slab didn't. By that functional's static energies this ending would take up more N wherever the film is stable, so a lone fragment here binds to a face that would probably be partly covered. Vibrations are taken on a rigid slab, so by the reduced mass the stretch of a bond to one of its N, other than H's, can be a quarter or more too low. The film is taken to be this form of the crystal, though it may grow in another, or be amorphous.", "method": "Plane-wave PAW DFT in our DFT code. rev-vdW-DF2 made the structures and vibrations, from starts that learned potentials proposed, and r²SCAN+rVV10, optB88-vdW and RPBE are single points on those structures. optB88-vdW is close kin to rev-vdW-DF2, so their agreement shows little, and RPBE has no dispersion, so it binds large fragments too weakly. A star marks what is adsorbed. Each fragment is alone in its cell on a clean face, where a film that grows is crowded and rough. Energies are electronic, with no zero-point energy unless they say so. The slab is Mo72N36, with its lowest 72 atoms held, in a cell of 1.08 nm² by 25 Å, with a dipole correction. Its k-mesh is 2×2 shifted for structures and 3×3 shifted for energies, which are extrapolated from a Gaussian smearing of 0.2 eV. Each energy had a search for lower electronic states. rev-vdW-DF2's also tested for a magnet, and the other methods have spin only where it found one. Wavenumbers are with the slab held still, so by the reduced mass the stretch of a bond to one of its atoms is too low, by up to about half where that atom is much the lighter. Reactants and products are each at their lowest found, and apart, from runs that aren't among those timed here. Atoms count as bonded within 1.22 times the sum of their covalent radii plus 0.1 Å, and hollows of different stacking aren't told apart.", "search": "The learned potential PET-MAD began 18 scans and 40 guesses with the bonds half made, and refined the lowest, which it also tried at 24 other places. Another learned potential climbed from 32 copies of the lowest tops. DFT tried 3 of the lowest paths, and a lower one may exist. Moves between sites and conformers are taken to be faster than the step. One calculator jumped between all these structures, which is the likely cause of any warning on its trajectory's energy.", "known_errors": ["Against 15 barriers of small molecules on Ru, Rh, Ir and NiAl, derived from measurements (three are those of functionals that match molecular beams, one of them RPBE), the mean absolute error was 0.41 eV (46% of the mean size) in rev-vdW-DF2, 0.50 (55%) in r²SCAN+rVV10, 0.35 (39%) in optB88-vdW and 0.16 (18%) in RPBE. On average rev-vdW-DF2 put the 7 from the gas 0.56 eV (77%) too low, the 5 splittings on the surface 0.29 eV (31%) too low and the 3 recombinations 0.28 eV (22%) too high. In rev-vdW-DF2, 29 differences between them of over 0.2 eV (0.87 on average) were 58% off, and 86% had the right sign. So rev-vdW-DF2 missed our pass mark (0.2 eV and 25%, with differences under 50% off and 85% right in sign). RPBE met it. Trends between faces are barely tested. No measured case had a halogen, a precursor or a large ligand, or was on Mo or a silicide.", "In all 26 whole reactions that were checked against tabulated enthalpies (of metal halides, carbonyls and RuO₄), all four methods put the way from the gaseous precursor to the film too far uphill, by a mean 1.6 to 1.9 eV a molecule (47% to 57% of the mean size). Their spread doesn't show this error, and how it's shared among the steps is unknown.", "A random 162 steps were searched again on PET-MAD alone, about three times as hard and from another seed. In rev-vdW-DF2 its top was over 0.1 eV lower (about 14% of a typical barrier) in 24, and that much higher in 11. Only 10 of the lower ones were converged saddles that lead to the products, and those were at most 0.5 eV lower.", "As a test of the program alone, VASP made r²SCAN+rVV10 single points on the same structures for 1099 steps of smaller fragments without spin. Its barriers differed from our DFT code's by a mean 0.004 eV (0.6% of their mean size), and by at most 0.03."], "outcome": "The top is a saddle that was converged on DFT's forces, with a negative curvature along its mode. DFT relaxations from its two sides gave the structures before and after it. Those could stop at 0.05 eV/Å, so either may be a shelf and no true minimum.", "top_above_the_reactants_eV": {"rev-vdW-DF2": 0.36, "r²SCAN+rVV10": 0.35, "optB88-vdW": 0.34, "RPBE": 0.64, "range": "0.30 eV, 71% of their mean size (0.02 eV without RPBE)"}, "reaction_energy_eV": {"rev-vdW-DF2": 0.19, "r²SCAN+rVV10": 0.32, "optB88-vdW": 0.2, "RPBE": 0.6, "range": "0.41 eV, 125% of their mean size (0.13 eV without RPBE)", "signs": "agree"}, "rates": {"about": "By transition-state theory, at kT/h over the highest in free energy of the top and the two sides, with no tunnelling, diffusion or count of equivalent paths. Where two fragments meet, a constant is per site, and is to be multiplied by both coverages. The adsorbate's atoms vibrate harmonically on a rigid slab, with imaginary modes and those under 50 cm⁻¹ raised to that, which understates the entropy of what is loosely bound.", "°C": [200, 300, 400], "forward": {"rev-vdW-DF2_zero_point_change_to_the_top_eV": -0.01, "rev-vdW-DF2_prefactor_over_the_top_at_300_°C_per_s": "2.2e+12", "log10_rate_constant_per_s": {"rev-vdW-DF2": [8.6, 9.3, 9.8], "r²SCAN+rVV10": [8.7, 9.4, 9.8], "optB88-vdW": [8.8, 9.5, 9.9], "RPBE": [5.6, 6.8, 7.6], "range": [3.2, 2.7, 2.3], "range_without_RPBE": [0.2, 0.2, 0.1]}}, "backward": {"rev-vdW-DF2_zero_point_change_to_the_top_eV": 0.0, "rev-vdW-DF2_prefactor_over_the_top_at_300_°C_per_s": "7.5e+11", "log10_rate_constant_per_s": {"rev-vdW-DF2": [10.0, 10.4, 10.6], "r²SCAN+rVV10": [11.5, 11.6, 11.6], "optB88-vdW": [10.4, 10.7, 10.8], "RPBE": [11.4, 11.5, 11.6], "range": [1.5, 1.2, 1.0], "range_without_RPBE": [1.5, 1.2, 1.0]}}}, "in_rev-vdW-DF2": {"apart": {"MoBr*": "Mo to 5 Mo", "Mo*": "Mo to 5 Mo", "Br*": "Br to 4 Mo"}, "along_the_path": {"before": {"eV_against_the_top_on_the_structures_mesh": -0.23, "parting_Mo1–Br2_Å": 2.58, "bonded": "Mo to 5 Mo; Br to 1 Mo"}, "top": {"eV_against_the_top_on_the_structures_mesh": 0.0, "parting_Mo1–Br2_Å": 3.2, "bonded": "Mo to 5 Mo; Br to 2 Mo"}, "after": {"eV_against_the_top_on_the_structures_mesh": -0.12, "parting_Mo1–Br2_Å": 4.42, "bonded": "Mo to 4 Mo; Br to 4 Mo"}}, "at_the_top": {"bonds_to_the_slab_Å": {"Mo1–Mo(s)": [2.31, 2.58, 2.65, 2.83, 3.4], "Br2–Mo(s)": [2.62, 3.1]}, "bader_charge_e": -0.47, "bader_charges_e": {"Mo1": 0.09, "Br2": -0.56}, "work_function_eV": {"clean": 4.15, "with_it": 4.18}, "d_band_centre_of_the_bonded_atoms_when_clean_eV": -0.32, "largest_move_of_a_slab_atom_Å": 0.25, "wavenumbers_cm-1": "52i 54 93 107 153 191", "structure_Å": "Mo1 0.00 0.00 1.30; Br2 -2.06 2.31 2.11; Mo(s) -0.18 -0.30 -2.08; Mo(s) 1.31 1.17 -0.19; Mo(s) -1.61 -1.73 -0.25; Mo(s) -1.72 1.18 -0.22; Mo(s) 1.27 -1.75 -0.21; Mo(s) -1.65 4.18 -0.33"}}, "run_times": ["a search for a fragment's poses with the learned potential PET-MAD (110 atoms): 326 s on 16 vCPUs (Intel Xeon).", "a search for a step's saddles with the learned potential PET-MAD (110 atoms): 904 s on 16 vCPUs (Intel Xeon).", "rev-vdW-DF2 search for a saddle and its ends in our DFT code, with the learned potential PET-MAD choosing the steps, 2 runs (110 atoms): 875 to 1,039 s each on 16 vCPUs (AMD EPYC).", "rev-vdW-DF2 relaxation of a slab in our DFT code (108 atoms): 56 s on 16 vCPUs (AMD EPYC).", "rev-vdW-DF2 single point on a slab in our DFT code, with a search for lower electronic states, 3 runs (108 to 110 atoms): 35 to 473 s each on 16 vCPUs (AMD EPYC, Intel Xeon).", "r²SCAN+rVV10 single point on a slab in our DFT code, with a search for lower electronic states, 2 runs (108 to 110 atoms): 276 to 332 s each on 16 vCPUs (AMD EPYC, Intel Xeon).", "optB88-vdW single point on a slab in our DFT code, with a search for lower electronic states, 2 runs (108 to 110 atoms): 157 to 247 s each on 16 vCPUs (Intel Xeon).", "RPBE single point on a slab in our DFT code, with a search for lower electronic states, 2 runs (108 to 110 atoms): 87 to 180 s each on 16 vCPUs (AMD EPYC, Intel Xeon).", "searches for saddles and their ends with a learned potential, and not DFT (110 atoms): 22 s on one shared H100.", "rev-vdW-DF2 force constants of an adsorbate by finite differences in our DFT code (110 atoms): 254 s on 16 vCPUs (AMD EPYC)."]}